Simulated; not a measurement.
{"formula": "Mn2GaCr3O8", "space_group": "R-3m", "property": "orbital make-up of the electronic states", "method": {"name": "r²SCAN+U (U = 1.7 eV on Mn and 1 eV on Cr), with Löwdin's projections of the states", "program": "our DFT code", "known_error": "In our tests on eleven compounds of Cr to Ni, VASP's U, which acts on other orbitals than our DFT code's, gave the d states 1 to 9 points more of the valence edge, in one made the lowest empty state another band's, and moved the d states' centre up by up to 0.4 eV and the anion's p down by up to 0.6 in the five where those were compared, while another choice of orbitals often changes a share by 10 to 60% of itself."}, "notes": ["Our DFT code projects the states on free atoms' orbitals, made orthogonal by Löwdin's method, and our own script averages over energy, so counts and shares are approximate.", "A shell's centre is the mean energy of the middle 80% of its filled states, over all its element's atoms, and its marks are the means around their 10% and 90% points. Its count includes its share of the bonds, so a formally empty shell has one too.", "What a shell has below the lowest energy that is counted, as in the 2s bands of N, O and F, is left out, so its count can be short.", "Energies are from the valence-band top, and states are counted down to −12 eV, or −17 for Ga 4s. A shell may have gaps between its marks, so its centre is a mean and needn't be a level. Weight in a distant band can pull a mark far out, and the centre too.", "The U lowers the filled states of the shell that it acts on and raises the empty ones, so these figures depend on its size.", "The shares of the highest filled and the lowest empty state are means over any states that are degenerate with them. Those within 0.3 eV can differ, since a flatter band nearby can outweigh that state.", "The rest of the states lies in shells that aren't named, such as most elements' outer s, or in no orbital, as between the atoms. Most metals' empty p shells aren't projected on, so their neighbours' counts and shares take in part of that weight.", "The remaining notes are on the crystal's structure and ground state.", "In our tests on oxides, the gap in r²SCAN with a U missed measured ones by 0.5 eV on average, and was about as often too wide as too narrow.", "r²SCAN+U can choose the wrong magnetic order, or give one to a crystal that really has none."], "caution": "The crystal's structure or ground state is in some doubt; see the notes after the results.", "structure": {"cell": {"a": 5.988, "c": 14.586}, "sites": [["Mn", "6c", 0, 0, 0.3755], ["Ga", "3a", 0, 0, 0], ["Cr", "9d", 0.5, 0, 0.5], ["O", "6c", 0, 0, 0.2358], ["O", "18h", 0.1475, 0.8525, 0.0877]], "relaxed_in": "r²SCAN+U (U = 1.7 eV on Mn and 1 eV on Cr)", "starting_structure": "a guess, made by putting other elements into another crystal's structure, and relaxing or resizing it with learned potentials"}, "values": {"filled_shells": {"Mn 3d": {"electrons_per_atom": 5.2, "centre_eV": -2.21, "lower_mark_eV": -4.9, "upper_mark_eV": -0.5}, "Ga 4s": {"electrons_per_atom": 0.5, "centre_eV": -6.41, "lower_mark_eV": -7.4, "upper_mark_eV": -1.8}, "Ga 4p": {"electrons_per_atom": 0.7, "centre_eV": -5.01, "lower_mark_eV": -6.0, "upper_mark_eV": -2.1}, "Cr 3d": {"electrons_per_atom": 4.1, "centre_eV": -2.23, "lower_mark_eV": -5.5, "upper_mark_eV": -0.5}, "O 2p": {"electrons_per_atom": 5.1, "centre_eV": -3.78, "lower_mark_eV": -5.8, "upper_mark_eV": -1.3}}, "shares_within_0.3_eV_of_the_valence_band_top_percent": {"O 2p": 42, "Mn 3d": 36, "Cr 3d": 18, "the rest": 3}, "shares_within_0.3_eV_of_the_conduction_band_bottom_percent": {"Cr 3d": 63, "O 2p": 10, "Mn 3d": 7, "Ga 4p": 2, "the rest": 18}, "shares_of_the_highest_filled_state_percent": {"O 2p": 50, "Mn 3d": 47, "the rest": 3}, "shares_of_the_lowest_empty_state_percent": {"Cr 3d": 65, "Mn 3d": 6, "O 2p": 6, "Ga 4p": 3, "the rest": 20}, "other_spins_edge_below_the_valence_band_top_eV": 0.2, "other_spins_edge_above_the_conduction_band_bottom_eV": 0.2, "top_and_bottom_have_opposite_spins": true}, "ground_state": {"method": "r²SCAN+U", "program": "our DFT code", "energy_above_hull_meV_per_atom": 1, "magnetic_order": "ferrimagnetic"}, "notes_on_the_results": {"notes": ["The remaining notes are on the crystal's structure and ground state.", "In rougher runs, whose k-points may differ, another magnetic order has nearly the lowest one's energy, and a gap in r²SCAN+U that is about 0.3 eV wider."]}, "run_times": {"this_property": ["Our DFT code, r²SCAN+U single point with density of states (14 atoms, 5×5×5 k-mesh, 12×12×12 k-mesh for the density of states, spin-polarised): 37 s on 16 vCPUs (AMD EPYC)."]}}